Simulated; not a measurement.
{"formula": "RbBaScSi3O9", "space_group": "P2_1/c", "property": "effective masses", "method": {"name": "r²SCAN without spin–orbit coupling or phonons, as the bare bands' conductivity masses, averaged over each edge's carriers at 300 K", "program": "The DFT code and BoltzTraP2 26.3.1", "known_error": "We have no test on bands as narrow as its holes', whose masses depend strongly on the functional, and whose real carriers often hop as small polarons, while in our tests the electrons' masses of 12 semiconductors were 8% off HSE06's."}, "notes": ["A carrier's mass is the harmonic mean over directions.", "The distance to the next band is the least at one k-point, among the states within 0.1 eV of the edge.", "Coordinates of k are in the reciprocal axes of the conventional cell.", "The remaining notes are on the crystal's structure and ground state.", "The gap in r²SCAN is typically 20 to 30% too narrow, by our tests."], "caution": "Some of these results are doubtful; see the notes after them.", "values": {"electron_mass_mₑ": 0.54, "electron_masses_by_direction_mₑ": {"along b": 0.43, "across that direction": 0.62}, "electron_density_of_states_mass_mₑ": 0.53, "effective_density_of_conduction_states_at_300_K_per_cm3": 9.7e+18, "conduction_bottom_at": "Γ", "distance_to_the_next_conduction_band_eV": 0.34, "hole_mass_mₑ": 13, "hole_masses_by_direction_mₑ": {"at 7° from a": 7.7, "at 7° from the normal to the ab plane": 16, "along b": 25}, "hole_density_of_states_mass_mₑ": 18, "effective_density_of_valence_states_at_300_K_per_cm3": 1.9e+21, "valence_top_at": "near k = (0.39, 0.19, −0.61)", "distance_to_the_next_valence_band_eV": 0.0}, "structure": {"cell": {"a": 6.97, "b": 10.226, "c": 13.758, "beta": 120.36}, "sites": [["Rb", "4e", 0.1648, 0.0537, 0.4207], ["Ba", "4e", 0.1711, 0.0588, 0.9122], ["Sc", "4e", 0.4777, 0.5039, 0.7343], ["Si", "4e", 0.1155, 0.2482, 0.6229], ["Si", "4e", 0.2503, 0.7465, 0.816], ["Si", "4e", 0.3698, 0.7357, 0.058], ["O", "4e", 0.0092, 0.2478, 0.2067], ["O", "4e", 0.0998, 0.7149, 0.0048], ["O", "4e", 0.1939, 0.1072, 0.1107], ["O", "4e", 0.2408, 0.6297, 0.7364], ["O", "4e", 0.2793, 0.1275, 0.6536], ["O", "4e", 0.3014, 0.6069, 0.295], ["O", "4e", 0.4097, 0.706, 0.9498], ["O", "4e", 0.44, 0.6132, 0.5899], ["O", "4e", 0.4945, 0.1252, 0.352]], "relaxed_in": "r²SCAN", "starting_structure": "a measured one from the Crystallography Open Database"}, "ground_state": {"method": "r²SCAN", "program": "dft", "energy_above_hull_meV_per_atom": 0, "magnetic_order": "none"}, "notes_on_the_results": {"notes": ["The valence band comes within 0.02 eV of its top at Γ too.", "A check of the slopes at some points suggests that the interpolation makes the holes about 11% too heavy."]}, "run_times": {"this_property": ["r²SCAN single point with band energies, 7 runs (60 atoms, 12 k-points): from 10 s (bands at 1 k-point) to 2.4 min (bands at 320 k-points) on 16 vCPUs (AMD EPYC), summing to 8.5 min.", "BoltzTraP2, band interpolation and Boltzmann transport (60 atoms, 18 bands, 414 irreducible k-points): 9 s on 4 vCPUs (Intel Xeon).", "Together these used 2.3 vCPU-hours."]}}